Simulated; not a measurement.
{"formula": "MgGeSb2", "space_group": "I-42d", "property": "electric field gradients and quadrupole couplings", "method": {"name": "r²SCAN+rVV10", "program": "dft", "known_error": "In our tests on 74 crystals, 83 quadrupole couplings of various elements lay typically 10% from the measured ones, and within 25% four times in five, though small ones can be far off."}, "notes": ["The gradients are for atoms at rest. Vzz is the tensor's principal value of largest size. A coupling is the size of eQVzz/h, for the isotope's tabulated quadrupole moment Q (Stone, IAEA, INDC(NDS)-0833, 2021).", "Spin–orbit coupling is left out, which can move the gradients at and beside Sb. In our tests it moved some heavy elements' by next to nothing, and Bi's in Bi₂Se₃ by over half.", "The remaining notes are on the crystal's structure and ground state.", "Without spin–orbit coupling, a narrow gap in r²SCAN+rVV10 of a compound of Sb, Te, Hg or Tl can be too wide as well as too narrow.", "With spin–orbit coupling a gap in r²SCAN+rVV10 is usually too narrow, so it needn't be nearer the real one than the gap without."], "values": {"sites": {"Mg": {"Vzz_1e21_V_per_m2": 0.67, "asymmetry": 0.0, "isotope": "25Mg", "quadrupole_coupling_size_MHz": 3.24, "highest_NQR_line_MHz": 0.973}, "Ge": {"Vzz_1e21_V_per_m2": 0.73, "asymmetry": 0.0, "isotope": "73Ge", "quadrupole_coupling_size_MHz": 3.48, "highest_NQR_line_MHz": 0.58}, "Sb": {"Vzz_1e21_V_per_m2": -35.3, "asymmetry": 0.69, "Vzz_axis": "at 86° to its shortest bond (to Ge)", "isotope": "121Sb", "quadrupole_coupling_size_MHz": 464, "highest_NQR_line_MHz": 129}}}, "structure": {"cell": {"a": 6.41, "c": 12.089}, "sites": [["Mg", "4a", 0, 0, 0], ["Ge", "4b", 0, 0, 0.5], ["Sb", "8d", 0.2717, 0.25, 0.125]], "relaxed_in": "r²SCAN+rVV10", "starting_structure": "a calculated one from the Alexandria database"}, "ground_state": {"method": "r²SCAN+rVV10", "program": "dft", "energy_above_hull_meV_per_atom": 94, "magnetic_order": "none"}, "notes_on_the_results": {"notes": ["By Löwdin's projections, Sb's p orbital along the axis of Vzz holds 1.65 electrons, and the two across it 1.11 each on average. These counts move charge from anions to cations, so they compare only between sites with like neighbours, and to about 0.03 electron. In our tests such counts followed large changes of a gradient, but not always those of about 10%."]}, "run_times": {"this_property": ["r²SCAN+rVV10 single point with electric field gradients (8 atoms, 147 k-points): 23 s on 4 vCPUs (AMD EPYC).", "r²SCAN+rVV10 single point (8 atoms, 147 k-points): 27 s on 4 vCPUs (AMD EPYC).", "Together these used 3.3 vCPU-minutes."]}}